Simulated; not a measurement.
{"formula": "IrSn2", "space_group": "Fm-3m", "property": "pair of antisites", "of": {"defect": "Ir and Sn on each other's sites", "charge": 0}, "method": {"name": "r²SCAN supercell, relaxed in a fixed cell", "program": "dft", "known_error": "It wasn't checked against measurement; in seven tests a larger cell changed it by up to 0.34 eV, and may change it by more where the two atoms aren't neighbours or leave their sites."}, "notes": ["Two nearby atoms of unlike elements, from among Ir and Sn, were exchanged in a supercell of 48 atoms that repeats every 11.0 Å, and all atoms were relaxed in the fixed cell.", "The values leave out spin–orbit coupling."], "caution": "The crystal's structure or ground state is in some doubt; see the notes after the results.", "structure": {"cell": {"a": 6.367}, "sites": [["Ir", "4a", 0, 0, 0], ["Sn", "8c", 0.25, 0.25, 0.25]], "relaxed_in": "r²SCAN", "starting_structure": "a measured one from the Crystallography Open Database"}, "values": {"energy_to_exchange_two_nearby_atoms_eV": 2.79}, "ground_state": {"method": "r²SCAN", "program": "dft", "energy_above_hull_meV_per_atom": 0, "magnetic_order": "none"}, "notes_on_the_results": {"notes": ["The pair is Ir–Sn (2.76 Å), whose exchange takes 2.79 eV.", "The mean distance to the atoms that were nearest to each site goes from 2.76 to 2.96 Å with Sn on Ir's site and from 2.76 to 2.66 Å with Ir on Sn's site.", "A learned potential (PET-OMat) gave DFT its first guess, and found no other low minimum by pushing the atoms around this pair, leaving aside any in which it goes back.", "The remaining notes are on the crystal's structure and ground state.", "Learned potentials relaxed some other structures of this formula and put them higher, and DFT didn't calculate them, so one may still be lower."]}, "run_times": {"this_property": ["The learned potential PET-OMat, relaxations of a supercell with an antisite pair (48 atoms, 1 defect position): 17 s on 16 vCPUs (AMD EPYC).", "r²SCAN relaxation in a fixed cell, 2 runs (48 atoms, 3×3×3 k-mesh): 4.4 min (3 steps) and 6.2 min (5 steps) on 16 vCPUs.", "r²SCAN single point, 3 runs (48 atoms): from 1.7 min (3×3×3 k-mesh, spin-polarised) to 5.3 min (6×6×6 k-mesh) on 16 vCPUs, summing to 11 min.", "r²SCAN single point, 2 runs (3 atoms): 2 s (432 k-points) and 6 s (3,456 k-points) on 4 vCPUs (Intel Xeon).", "Together these used 5.8 vCPU-hours.", "Its runs, timed or not, include those on the perfect crystal."]}}